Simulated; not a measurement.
{"formula": "SrBi2PtO6", "space_group": "R3", "property": "relaxed structure and formation energy", "method": {"name": "r²SCAN", "program": "dft", "known_error": "On oxides and halides in our tests, it missed measured formation enthalpies by 0.07 eV per atom and volumes by 1% on average. Its competing phases and elements may have used any of our builds. Put on one zero, their energies agreed within 0.13 meV per atom in nine of ten, but about one magnetic run in fifty ended in another state."}, "notes": ["A learned potential took the relaxation's first steps, and DFT finished it. No distortion of lower symmetry was looked for, except any that an order of spins or orbitals brings, so the crystal may be unstable against one.", "The values with spin–orbit coupling rest on a further run, with no atom moved. All the others leave it out. In our tests on four compounds of Pb, formation energies lay 0.12 eV per atom below measured enthalpies on average without the coupling, and 0.03 below with it.", "The hull is built from a list of measured and predicted phases of these elements, in the same method. Most of those were relaxed by a learned potential and then loosely by DFT, which in a few left the potential's cell as it was.", "In our tests the cohesive energies of 22 transition metals missed by 0.4 eV per atom on average, and a compound carries its elements' errors in proportion.", "Without spin–orbit coupling, which lowers free atoms of Tl, Pb, Bi and Po, the cohesive energy is too high.", "A label such as Bi1 counts that element's sites, in the structure's order.", "The formation energy is relative to fcc Sr (ferromagnetic in r²SCAN, unlike the real metal; the moments lower that metal by about 8 meV per Sr atom), rhombohedral Bi, fcc Pt and O₂ molecules.", "Our list of phases has no other structure of this formula, so none was compared.", "In our tests on compounds of Rh, Ir, Pd, Pt or Au with oxygen or a halogen, the gap in r²SCAN was typically 30 to 50% narrower than HSE06's, which may itself be too wide.", "With spin–orbit coupling a gap in r²SCAN is usually too narrow, so it needn't be nearer the real one than the gap without."], "structure": {"cell": {"a": 5.921, "c": 14.922}, "sites": [["Sr", "3a", 0, 0, 0], ["Bi", "3a", 0, 0, 0.2189], ["Bi", "3a", 0, 0, 0.7287], ["Pt", "3a", 0, 0, 0.5209], ["O", "9b", 0.0181, 0.7531, 0.6064], ["O", "9b", 0.0601, 0.3332, 0.1185]], "relaxed_in": "r²SCAN", "before_relaxation": {"source": "a calculated one from the Alexandria database", "space_group": "R3", "cell": {"a": 5.942, "c": 15.318}, "sites": [["Sr", "3a", 0, 0, 0], ["Bi", "3a", 0, 0, 0.2164], ["Bi", "3a", 0, 0, 0.7271], ["Pt", "3a", 0, 0, 0.5203], ["O", "9b", 0.0109, 0.7452, 0.6052], ["O", "9b", 0.0554, 0.3369, 0.1172]]}}, "values": {"formation_energy_eV_per_atom": -1.403, "energy_above_hull_meV_per_atom": 116, "cohesive_energy_eV_per_atom": 4.31, "band_gap_eV": 1.67, "gap_is_direct": false, "least_direct_gap_eV": 1.71, "density_g_per_cm3": 8.76, "volume_Å3_per_atom": 15.1, "magnetic_order": "none", "formation_energy_with_spin_orbit_eV_per_atom": -1.328, "band_gap_with_spin_orbit_eV": 1.44, "least_direct_gap_with_spin_orbit_eV": 1.52, "dimensions_of_bonding": 3, "is_polar": true, "nearest_neighbours_Å": {"Pt–O": 1.98, "Sr–O": 2.35, "Bi–O": 2.36}, "neighbours": {"Sr": "6 O (3 at 2.35 and 3 at 2.54 Å) [SrO₆ octahedron, angles 77 to 106°]", "Bi1": "6 O (3 at 2.36 and 3 at 2.45 Å)", "Bi2": "6 O (3 at 2.37 and 3 at 2.48 Å)", "Pt": "6 O (3 at 1.98 and 3 at 2.09 Å) [PtO₆ octahedron, angles 83 to 98°]", "O1": "1 Pt at 1.98 Å, 1 Sr at 2.35 Å and 2 Bi at 2.37 and 2.45 Å", "O2": "1 Pt at 2.09 Å, 2 Bi at 2.36 and 2.48 Å and 1 Sr at 2.54 Å"}, "shortest_distances_of_other_pairs_Å": {"Bi–Pt": 3.1, "Sr–Bi": 3.27}, "lowest_mixture_of_other_formulas": [{"formula": "SrBi2O4", "space_group": "C2/m", "share_of_atoms": 0.49, "formation_energy_eV_per_atom": -1.855, "structure_is_from": "the Materials Project"}, {"formula": "Bi3Pt3O11", "space_group": "Pn-3", "share_of_atoms": 0.34, "formation_energy_eV_per_atom": -0.992, "structure_is_from": "the Materials Project"}, {"formula": "SrPtO3", "space_group": "Cmcm", "share_of_atoms": 0.1, "formation_energy_eV_per_atom": -1.721, "structure_is_by_analogy": true}, {"formula": "SrPt2O4", "space_group": "P-1", "share_of_atoms": 0.07, "formation_energy_eV_per_atom": -1.447, "structure_is_by_analogy": true}], "energy_above_that_mixture_meV_per_atom": 116}, "notes_on_the_results": {"notes": ["Through its 6 O, Sr shares a face with 1 Bi, edges with 3 Bi, and corners with 3 Bi and 6 Pt. Through its 6 O, Bi1 shares a face with 1 Sr, edges with 3 Pt, and corners with 3 Sr and 6 Bi (Bi–O–Bi 118 to 127°). Through its 6 O, Bi2 shares a face with 1 Pt, edges with 3 Sr, and corners with 6 Bi (Bi–O–Bi 118 to 127°) and 3 Pt. Through its 6 O, Pt shares a face with 1 Bi, edges with 3 Bi, and corners with 6 Sr and 3 Bi.", "No moments survive from a start with parallel spins.", "The band gap is indirect, from the zone-boundary point k = (0, 0, 1.5) to the zone-boundary point k = (0, 0.5, 1). The least direct gap lies at the zone-boundary point k = (0, 0.5, 1). Here k is in the reciprocal axes of the conventional cell."]}, "run_times": {"relaxation_and_ground_state": ["The learned potential PET-MAD, first guess at the structure, which DFT may not use (10 atoms): 14 s on 4 vCPUs (Intel Xeon).", "r²SCAN single point, 3 runs (10 atoms): from 7 s (50 k-points) to 11 s (4×4×4 k-mesh, spin-polarised) on 4 vCPUs (AMD EPYC), summing to 28 s.", "r²SCAN relaxation (10 atoms, 4×4×4 k-mesh, 7 steps): 13 s on 4 vCPUs (AMD EPYC).", "r²SCAN single point with band energies, 3 runs (10 atoms, 4×4×4 k-mesh): from 9 s (bands at 15 k-points) to 17 s (bands at 81 k-points) on 4 vCPUs (AMD EPYC), summing to 39 s.", "r²SCAN+SOC single point with band energies (10 atoms, 50 k-points, bands at 10 k-points): 15 s on 4 vCPUs (AMD EPYC).", "r²SCAN+SOC single point with band energies (10 atoms, 50 k-points, with a search for the band edges over many further k-points): 27 s on 16 vCPUs (AMD EPYC).", "Together these used 14 vCPU-minutes."]}}